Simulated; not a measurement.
{"formula": "Ga4SbAs3", "space_group": "P-43m", "property": "point defect", "of": {"defect": "O on As's site"}, "method": {"name": "HSE06 supercell at one k-point, with the atoms relaxed from where r²SCAN+rVV10 left them after a search in PBEsol, and corrected for its size, with r²SCAN+rVV10's changes of energy in a larger supercell of 96 atoms", "program": "VASP 6.6.1, with our DFT code for the band gap and the permittivities, our DFT code for the step to the valence-band top and the gap's change on relaxing, and pydefect 0.10.1 for the correction", "known_error": "Twenty donors' levels were 0.13 eV from measured ones on average, but the eight deeper than 0.1 eV were 0.3 off and the worst 1.2; those tests had no larger supercell and no relaxation in the hybrid. Any check of this hybrid's levels against measurement, here or in the notes, used r²SCAN's step from the supercell's highest filled level to the valence-band top. None was repeated with the hybrid's own step, which is used here. That step is calculated in our DFT code, and is taken to be the same in VASP."}, "notes": ["Charges from +1 to −3 were calculated, in a supercell of 48 atoms whose images lie 10.0 Å apart. There, at one mean-value k-point, away from Γ, VASP relaxed 14 defect structures with PBEsol, and then, with r²SCAN+rVV10, the best at each charge that the defect held. A relaxation stops, often at its first step in the second functional, once it is predicted to gain under 4 meV more in the first or 8 meV in the second, and that gain is counted. One that runs out of steps may have up to 50 meV left. The size correction (after Kumagai and Oba) uses a static permittivity of 13.4, from our DFT code's perturbation theory with r²SCAN. That functional gives this crystal a direct gap of only 0.49 eV, so the permittivity is a rough one, from a coarse k-mesh that avoids the points of high symmetry.", "Only the nearest neighbours are listed, so longer bonds may be left out.", "The remaining notes are on the crystal's structure and ground state.", "With spin–orbit coupling a gap in r²SCAN+rVV10 is usually too narrow, so it needn't be nearer the real one than the gap without."], "caution": "The crystal's structure or ground state is in some doubt; see the notes after the results.", "structure": {"cell": {"a": 5.764}, "sites": [["Ga", "4e", 0.2584, 0.2584, 0.2584], ["Sb", "1a", 0, 0, 0], ["As", "3c", 0, 0.5, 0.5]], "relaxed_in": "r²SCAN+rVV10", "starting_structure": "an ordered model of a disordered alloy, made by putting other elements into a structure from the Materials Project or the Crystallography Open Database and relaxing it with the learned potential PET-OMat"}, "values": {"host_band_gap_eV": 0.86, "stable_charges": [1, -1], "transition_levels": [{"charges": "+1/-1", "above_valence_band_eV": 0.49, "below_conduction_band_eV": 0.37}]}, "ground_state": {"method": "r²SCAN+rVV10", "program": "our DFT code", "energy_above_hull_meV_per_atom": 29, "magnetic_order": "none"}, "notes_on_the_results": {"notes": ["VASP then relaxed the perfect cell and five of the defect's structures in HSE06, on the same lattice but without dispersion forces. The perfect cell's atoms moved by up to 0.01 Å, which gained 0.00 eV, and the defect's structures were given the same moves beforehand. The valence-band top is the perfect cell's highest level, moved by HSE06's own step from its k-point to the true top. The gap of 0.86 eV is HSE06's by our DFT code on r²SCAN's structure, plus the 0.03 eV by which relaxing widened it in the crystal's own cell. These values leave out spin–orbit coupling, which narrows the ground state's gap by 0.14 eV. The step from the perfect cell's highest filled level to the valence-band top is 0.74 eV, by two HSE06 runs in our DFT code: the relaxed perfect supercell at its one k-point, and the crystal's own cell on a k-mesh, with its atoms given that part of the supercell's moves which keeps the crystal's symmetry. Having only one k-point shifts that level, usually downwards through the exact exchange, and counting the step from it cancels that error.", "With r²SCAN+rVV10, VASP also relaxed the states that are stable or nearly so in a larger supercell, of 96 atoms whose images lie 14.1 Å apart, and corrected them likewise. That changed their energies by −0.02 eV at +1, −0.05 eV at 0 and −0.06 eV at −1. HSE06 wasn't run in that cell, and its energies at those charges are given the same changes.", "As the Fermi level rises through the gap, the defect's charge goes from +1 to −1. (+1/−1) lies 0.49 eV above the valence-band top and 0.37 eV below the conduction-band bottom. It takes more than one electron at once (negative U), and there the charge 0 lies 0.28 eV higher.", "Counting from the valence-band top, the study from r²SCAN+rVV10's energies, in HSE06's gap of 0.83 eV on r²SCAN's structure, has (+1/−1) at 0.32 eV.", "At a charge of +1, it has 3 Ga at 2.02 Å, where As had 4 Ga at 2.47 Å (of which 1 Ga is now 3.44 Å away), and lies 0.5 Å off the site. At a charge of −1, it has 3 Ga at 1.91 to 2.19 Å, where As had 4 Ga at 2.47 Å (of which 1 Ga is now 3.10 Å away), and lies 0.9 Å off the site, and one Ga atom has moved 0.9 Å towards the defect's site.", "The defect's own relaxation in HSE06 gained 0.02 eV at +1, 0.02 eV at 0, 0.01 eV at −1, 0.02 eV at −2 and 0.02 eV at −3.", "The following capture's numbers are only for information, and aren't settled, since one of its two states isn't counted as stable. At a charge of 0 the defect can capture an electron from the conduction-band bottom, which frees 0.65 eV. The atoms then move, by 6.4 amu^½ Å in mass-weighted distance, and give 0.74 eV to phonons, which is more than that, so it gives off no light. Of that relaxation, 0.02 eV is the correction for the cell's size, mostly for the ions' polarisation beyond it. The motion and its forces are only those within the cell. By the forces that set off that motion, the phonons' mean energy is 18 meV, and so the Huang–Rhys factor is 40. The two states' parabolas cross 0.00 eV up, which is the classical barrier to capture without light. Any error in HSE06's gap passes into these energies. This capture is at the level (0/−1), 0.21 eV above the valence-band top and 0.65 eV below the conduction-band bottom. That isn't among the levels above, since the state at a charge of 0 misses being stable by 0.28 eV where it comes nearest. In that state, with one unpaired electron and 42% of the atoms' spin on one Ga and one O, it has 3 Ga at 1.96 to 2.13 Å, where As had 4 Ga at 2.47 Å (of which 1 Ga is now 3.04 Å away), and lies 0.6 Å off the site.", "The remaining notes are on the crystal's structure and ground state.", "In r²SCAN+rVV10, a gap as narrow as this crystal's is often half the real one, or less."]}, "run_times": {"this_property": ["Our DFT code, r²SCAN single point, 2 runs (8 atoms): 6 s (54 k-points) and 8 s (256 k-points) on 4 vCPUs (AMD EPYC).", "Our DFT code, r²SCAN single point with band energies, 3 runs (8 atoms): from 4 s (5×5×5 k-mesh, bands at 4 k-points) to 14 s (128 k-points, bands at 48 k-points) on 4 vCPUs (AMD EPYC), summing to 25 s.", "Our DFT code, HSE06 single point with band energies (8 atoms, 5×5×5 k-mesh, bands at 1 k-point): 26 s on 16 vCPUs (AMD EPYC).", "Our DFT code, r²SCAN DFPT permittivity and Born charges with their ground state (8 atoms, 54 k-points): 3.7 min on 4 vCPUs (Intel Xeon Platinum 8259CL).", "Our DFT code, r²SCAN DFPT Γ-point phonons with their ground state (8 atoms, 54 k-points): 6.3 min on 4 vCPUs (AMD EPYC 9R45).", "pydefect, finite-size charge corrections, 23 runs: 1 to 3 s each on 4 vCPUs, summing to 52 s.", "Our DFT code, HSE06 single point of the perfect supercell for the step to the valence-band top (48 atoms, 1 k-point): 8 s on 16 vCPUs (Intel Xeon).", "Our DFT code, HSE06 single point with band edges, on the relaxed atoms, for the step to the valence-band top (8 atoms, 125 k-points): 7 s on 16 vCPUs (Intel Xeon).", "Our DFT code, HSE06 single point with band edges for the step to the valence-band top (8 atoms, 125 k-points): 10 s on 16 vCPUs (Intel Xeon).", "Its runs, timed or not, include those on the perfect crystal, and the semilocal search for the defect's structures."]}}